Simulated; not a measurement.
{"series": "Knocking atoms off bare MgO(100), along the normal", "what_changes": "the kicked atoms", "about": "These values are gathered from the members' own records, and the series may have further members that aren't given here. A pair of members is compared in the methods that have both. The methods disagree on it if two put it in opposite orders, each by more than any stated margin, and it's otherwise too close to tell if one is within that margin. Signs are counted likewise. A percentage is null where the mean size is within the margin. Agreement between methods doesn't show that they're right.", "quantities": [{"quantity": "the least kick that takes it off, in eV", "methods_and_checks": ["Molecular dynamics in r²SCAN in VASP, on few k-points, with each threshold found to within 3%. Where surfaces are compared, each has one site, chosen for its few bonds to the host, and beside a foreign atom if any is. It needn't be the easiest site. A group's atoms all get the same velocity, and the threshold for a recoil of just one of them could be quite different. A sample was searched again in other functionals. Three thresholds in r²SCAN were checked against electron-beam damage. A threshold's largest part is the energy to free an atom, which was checked by 24 elements' cohesive energies, without zero-point or spin–orbit terms. In r²SCAN those are a mean of 0.36 eV (6%) off, and the differences between elements 0.51 eV (25%), of which 94% have the right sign. The three thresholds meet the marks that were set beforehand, and those differences miss theirs, of 20%. Neither check has a surface of this sort, so it's unchecked."], "members": [{"member": "Mg from atom 64, with 5 bonds to O", "r²SCAN": 12.3, "PBEsol": 11.7, "RPBE": 10.8}, {"member": "O from atom 80, with 5 bonds to Mg", "r²SCAN": 11.1}]}, {"quantity": "the frozen removal energy, in eV", "methods_and_checks": ["In VASP, on few k-points. The energy to take the kicked atoms far away with every atom frozen, theirs and the slab's, as single points on the r²SCAN structure. The slab and the free atoms are each neutral, and each the lowest that a few starting spins led to. The other methods start from r²SCAN's electronic states, and only rVV10 has long-range dispersion. Nothing relaxes, so it's more than a desorption energy. It can't be measured."], "members": [{"member": "Mg from atom 64, with 5 bonds to O", "r²SCAN": 11.17, "r²SCAN+rVV10": 11.31, "PBEsol": 10.57, "RPBE": 9.47, "HSE06": 11.43}, {"member": "O from atom 80, with 5 bonds to Mg", "r²SCAN": 9.51, "r²SCAN+rVV10": 9.58, "PBEsol": 9.54, "RPBE": 8.68, "HSE06": 9.02}], "agreement": {"margin": 0.1, "all methods": {"on_each_member's_sign": {"agree": 2, "disagree": 0}, "on_each_pair's_order": {"agree": 1, "disagree": 0}}, "r²SCAN+rVV10 against r²SCAN": {"on_each_member's_sign": {"agree": 2, "disagree": 0}, "on_each_pair's_order": {"agree": 1, "disagree": 0}, "mean_difference": 0.105, "mean_absolute_difference_as_percent_of_the_mean_size": 1.0, "mean_absolute_difference_in_changes_between_members_as_percent_of_their_mean_size": 4.2}, "PBEsol against r²SCAN": {"on_each_member's_sign": {"agree": 2, "disagree": 0}, "on_each_pair's_order": {"agree": 1, "disagree": 0}, "mean_difference": -0.285, "mean_absolute_difference_as_percent_of_the_mean_size": 3.0, "mean_absolute_difference_in_changes_between_members_as_percent_of_their_mean_size": 38.0}, "RPBE against r²SCAN": {"on_each_member's_sign": {"agree": 2, "disagree": 0}, "on_each_pair's_order": {"agree": 1, "disagree": 0}, "mean_difference": -1.26, "mean_absolute_difference_as_percent_of_the_mean_size": 12.2, "mean_absolute_difference_in_changes_between_members_as_percent_of_their_mean_size": 52.4}, "HSE06 against r²SCAN": {"on_each_member's_sign": {"agree": 2, "disagree": 0}, "on_each_pair's_order": {"agree": 1, "disagree": 0}, "mean_difference": -0.115, "mean_absolute_difference_as_percent_of_the_mean_size": 3.6, "mean_absolute_difference_in_changes_between_members_as_percent_of_their_mean_size": 45.2}}}]}